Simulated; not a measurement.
{"formula": "EuGaSn", "space_group": "P6_3/mmc", "property": "a calculation that gave no result", "of": {"calculation": "the Boltzmann equation for a magnet"}, "method": {"name": "An attempt at harmonic phonons and their coupling to each spin's electrons by linear response in PBEsol, without spin–orbit coupling, and then at the Boltzmann equation", "program": "dft"}, "notes": ["The remaining notes are on the crystal's structure and ground state.", "r²SCAN puts Eu's filled 4f levels too high, which narrows the gap of a compound of divalent Eu or closes it, and its volume can be 5% too small.", "A non-collinear magnetic order, of which none was calculated, may be lower.", "r²SCAN can choose the wrong magnetic order in a metal."], "caution": "The crystal's structure or ground state is in some doubt; see the notes after the results.", "structure": {"cell": {"a": 4.517, "c": 18.171}, "sites": [["Eu", "2a", 0, 0, 0], ["Eu", "2b", 0, 0, 0.25], ["Ga", "4f", "1/3", "2/3", 0.1624], ["Sn", "4f", "1/3", "2/3", 0.6155]], "relaxed_in": "r²SCAN", "starting_structure": "a measured one from the Crystallography Open Database"}, "ground_state": {"method": "r²SCAN", "program": "dft", "energy_above_hull_meV_per_atom": 0, "magnetic_order": "antiferromagnetic", "kind_of_order_is_decided_in_this_method": false}, "notes_on_the_results": {"notes": ["It was stopped before it finished.", "The remaining notes are on the crystal's structure and ground state.", "The magnetic order is undecided, since the lowest states are too close to rank with confidence.", "Spin–orbit coupling takes the ground state's density of states at the Fermi level from 0.22 to 0.34 per eV per atom."]}, "run_times": {"this_calculation": ["PBEsol single point (24 atoms, 18 k-points, spin-polarised): 28 s on 4 vCPUs (AMD EPYC).", "PBEsol single point (24 atoms, 160 k-points, spin-polarised): 41 s on 16 vCPUs (AMD EPYC).", "PBEsol relaxation (24 atoms, 56 k-points, spin-polarised, 6 steps): 88 s on 16 vCPUs (Intel Xeon).", "PBEsol DFPT electron–phonon coupling with its ground state and Boltzmann resistivity, unfinished (24 atoms, 108 k-points, 4-point q-mesh, spin-polarised): 20 h on 60 vCPUs (Intel Xeon).", "Together these used 1201 vCPU-hours."]}}